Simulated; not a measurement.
{"formula": "La5AgZn4", "space_group": "P4/mmm", "property": "surface energy and work function", "of": {"face": "(1 0 0)", "terminations": ["AgZn (out of AgZn4), with 5 La at 1.89 Å beneath it as cut", "3 Zn (out of AgZn4), with 5 La at 1.89 Å beneath it as cut"]}, "method": {"name": "r²SCAN on a slab", "program": "dft", "known_error": "In our r²SCAN tests on four faces of Fe and Ni, work functions were 0.25 to 1.0 eV too low, and Fe's mean surface energy matched measurement; other magnets' are untested."}, "notes": ["The slab was started in the crystal's magnetic order, and no other was tried at the face.", "The surface stress is rough: in our test on one face of a metal, it went from 0.8 to 1.9 N/m with the mesh and the thickness.", "The cut shares one plane's atoms unevenly between the two sides, and a face that ends in a whole plane can have very different values.", "The cut breaks 22.6 La–Zn (3.24 to 3.26 Å), 7.1 La–La (3.77 Å), 5.7 La–Ag (3.31 Å) and 1.4 Ag–Ag (3.77 Å) bonds per nm², for the two new faces together.", "The slab's two sides differ, so its energy and stress are their means, and any pair of numbers is in the order of the terminations.", "The slab is bare and stoichiometric. A learned potential (PET-OMat) chose its cut and starting positions, from which r²SCAN relaxed it, with its middle held. A reconstruction may have been missed, and no other thickness was tried."], "caution": "The crystal's structure or ground state is in some doubt; see the notes after the results.", "structure": {"cell": {"a": 3.772, "c": 18.76}, "sites": [["La", "1a", 0, 0, 0], ["La", "2g", 0, 0, 0.1988], ["La", "2g", 0, 0, 0.3953], ["Ag", "1d", 0.5, 0.5, 0.5], ["Zn", "2h", 0.5, 0.5, 0.1], ["Zn", "2h", 0.5, 0.5, 0.2966]], "relaxed_in": "r²SCAN", "starting_structure": "a calculated one from the Alexandria database", "slab": {"atoms": 30, "thickness_A": 11.3, "surface_cell": {"a": 3.77, "b": 18.76, "gamma": 90.0}}}, "values": {"mean_surface_energy_J_per_m2": 1.08, "work_function_eV": [3.5, 3.77], "mean_tensile_surface_stress_averaged_over_directions_N_per_m": 0.4, "outer_atoms_move_out_from_slab_middle_A": [{"Ag": -0.13, "Zn": -0.15}, {"Zn": -0.13}]}, "ground_state": {"method": "r²SCAN", "program": "dft", "energy_above_hull_meV_per_atom": 0, "magnetic_order": "ferrimagnetic", "kind_of_order_is_decided_in_this_method": false}, "notes_on_the_results": {"notes": ["Another cut of this face gives 1.09 J/m², as the mean of its two sides.", "The remaining notes are on the crystal's structure and ground state.", "The magnetic order is undecided, since the lowest states are too close to rank with confidence. DFT often gives a metal weak moments that the real one lacks, so this one's may not be real."]}, "run_times": {"this_property": ["The learned potential PET-OMat, first guess at the structure, which DFT may not use (10 atoms): 9 s on 4 vCPUs (Intel Xeon).", "The learned potential PET-OMat, screening and relaxations of candidate slabs, 3 runs (at most 96 atoms): from 20 s (1 face) to 1.8 min (15 faces) on 16 vCPUs, summing to 2.6 min.", "r²SCAN relaxation in a fixed cell, 6 runs (spin-polarised, cell with vacuum): from 28 s (10 atoms, 100 k-points, 4 steps) to 5.9 min (30 atoms, 20 k-points, 5 steps) on 16 vCPUs, summing to 20 min.", "r²SCAN single point, 9 runs (spin-polarised): from 25 s (10 atoms, 225 k-points, cell with vacuum) to 8.4 min (40 atoms, 45 k-points, cell with vacuum) on 16 vCPUs, summing to 26 min.", "Together these used 13 vCPU-hours.", "These runs were for 5 cuts of its faces together."]}}